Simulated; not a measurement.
{"formula": "La2CoCrO6", "space_group": "R-3", "property": "effective masses", "method": {"name": "r²SCAN+U without spin–orbit coupling or phonons, as the bare bands' conductivity masses, averaged over each edge's carriers at 300 K", "program": "The DFT code and BoltzTraP2 26.3.1"}, "notes": ["A carrier's mass is the harmonic mean over directions.", "The distance to the next band is the least at one k-point, among the states within 0.1 eV of the edge.", "A density-of-states mass is that of one band with both spins which would hold as many carriers.", "The moments are held in their order, which a real crystal may have lost at 300 K. Another order, even of nearly the same energy, can halve or double a heavy mass.", "These masses can depend strongly on the U, and with the same U two codes differed by a quarter in one of our tests. Real carriers in such a crystal may hop as small polarons, which are left out.", "Coordinates of k are in the reciprocal axes of the conventional cell.", "The remaining notes are on the crystal's structure and ground state.", "In our tests on oxides, the gap in r²SCAN with a U missed measured ones by 0.5 eV on average, and was about as often too wide as too narrow.", "r²SCAN+U can choose the wrong magnetic order, or give one to a crystal that really has none."], "caution": "Some of these results are doubtful; see the notes after them.", "structure": {"cell": {"a": 5.486, "c": 13.17}, "sites": [["La", "6c", 0, 0, 0.2494], ["Co", "3a", 0, 0, 0], ["Cr", "3b", 0, 0, 0.5], ["O", "18f", 0.0043, 0.444, 0.7493]], "relaxed_in": "r²SCAN+U (U = 2.3 eV on Co and 1 eV on Cr)", "starting_structure": "a calculated one from the Alexandria database"}, "values": {"electron_mass_mₑ": 1.5, "electron_masses_by_direction_mₑ": {"in the ab plane": 1.4, "along c": 1.6}, "electron_density_of_states_mass_mₑ": 3.5, "effective_density_of_conduction_states_at_300_K_per_cm3": 1.6e+20, "conduction_bottom_at": "zone-boundary point k = (0, 0.5, 1)", "distance_to_the_next_conduction_band_of_its_spin_eV": 0.0, "distance_to_the_conduction_bottom_of_the_other_spin_eV": 0.27, "hole_mass_mₑ": 4.0, "hole_masses_by_direction_mₑ": {"in the ab plane": 4.9, "along c": 3.0}, "hole_density_of_states_mass_mₑ": 5.4, "effective_density_of_valence_states_at_300_K_per_cm3": 3.2e+20, "valence_top_at": "zone-boundary point k = (0, 0.5, 1)", "distance_to_the_next_valence_band_of_its_spin_eV": 0.03, "distance_to_the_valence_top_of_the_other_spin_eV": 0.92}, "ground_state": {"method": "r²SCAN+U", "program": "dft", "energy_above_hull_meV_per_atom": 0, "magnetic_order": "ferromagnetic"}, "notes_on_the_results": {"notes": ["The gap of these bands, 1.65 eV, is well under HSE06's, 3.01, but HSE06 can overstate the gaps of such compounds, so either may be the nearer."], "on_the_method": {"known_error": "We have no test on magnets or on bands as narrow as its holes', whose masses depend strongly on the functional and the U, and whose real carriers often hop as small polarons."}}, "run_times": {"this_property": ["r²SCAN+U single point with band energies, 5 runs (10 atoms, 400 k-points, spin-polarised): from 15 s (bands at 90 k-points) to 23 s (bands at 294 k-points) on 16 vCPUs (AMD EPYC), summing to 99 s.", "BoltzTraP2, band interpolation and Boltzmann transport (10 atoms, 7 bands, 607 irreducible k-points): 14 s on 4 vCPUs (AMD EPYC).", "Together these used 27 vCPU-minutes."]}}